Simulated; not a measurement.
{"formula": "Cs2LiLuCl6", "space_group": "Fm-3m", "property": "lattice thermal conductivity", "of": {"temperature_K": 300}, "method": {"name": "the phonons' Boltzmann equation with three-phonon, four-phonon and isotope scattering, and wave-like tunnelling between branches, on forces from r²SCAN+rVV10", "program": "The DFT code, phono3py 4.13 and FourPhonon 1.3, with our own scripts for the force constants", "known_error": "In our tests near 300 K, some in PBEsol, crystals that were too anharmonic for this method or had imaginary modes came out at 0.3 to 4 times the measured value."}, "notes": ["The crystal is taken as perfectly ordered, and any mixing of its elements on one kind of site, as in a solid solution, would usually lower the conductivity, and greatly if their masses differ widely.", "Wavevectors q are in the reciprocal axes of the conventional cell.", "The remaining notes are on the crystal's structure and ground state.", "The gap of a halide in r²SCAN+rVV10 is typically 25 to 35% too narrow, by our tests."], "caution": "Some of these results are doubtful; see the notes after them.", "values": {"conductivity_W_per_m_K": null}, "structure": {"cell": {"a": 10.306}, "sites": [["Cs", "8c", 0.25, 0.25, 0.25], ["Li", "4a", 0, 0, 0], ["Lu", "4b", 0.5, 0.5, 0.5], ["Cl", "24e", 0.2502, 0, 0]], "relaxed_in": "r²SCAN+rVV10", "starting_structure": "a calculated one from the Materials Project"}, "ground_state": {"method": "r²SCAN+rVV10", "program": "dft", "energy_above_hull_meV_per_atom": 0, "magnetic_order": "none"}, "notes_on_the_results": {"notes": ["The conductivity isn't settled, since at 300 K the calculated widths of its phonons are on average 12.3% of their frequencies, and we trust this perturbation theory only up to 8%. Without four-phonon scattering, whose calculated rates are unsure once they are so high, the mean width would be 4.5%. The fitted force constants give no imaginary phonon.", "The solution itself came to 0.83 W/(m K), as a mean over directions. That and the figures below may be far off, and count as no values. In our tests, crystals that were too anharmonic mostly came out at 0.4 to 0.9 times their measured conductivities, but CuI at 4 times. The force constants were fitted to the forces in 52 randomly displaced supercells, with Born charges found by perturbation theory with r²SCAN.", "The heat capacity is 1.45 MJ/(m³ K). In displacements as large as classical thermal motion's, the cubic forces are 25% of the harmonic ones. The strongest bonds set that figure, which says little of a loosely held atom. Over all the modes, most of which carry little heat, the phonons' widths are on average 12.3% of their frequencies, and would be 4.5% without four-phonon scattering. Four-phonon collisions make 17% of the scattering of those that carry the heat.", "Half of the heat is carried by phonons below 35 cm⁻¹, and nine tenths below 96, in a spectrum that reaches 297 and whose widest gap runs from 154 to 206. Half is carried by free paths of over 9.9 nm, in modes that hold 1.1% of the heat capacity. Half is carried by phonons that are faster than 1.7 km/s, and half by those that live longer than 5.0 ps. These medians follow whichever modes still carry the heat, so more scattering can raise them.", "By frequency, in steps of 20 cm⁻¹ from zero, the shares of the heat are 11, 50, 15, 8, 7, 2, 2 and 1%, with 4% above 160. By branch, counted from the lowest at each wavevector, the first 6 carry 22, 23, 30, 0, 0 and 1%, and the other 24 together 24%.", "These are the 8 modes with the largest shares of the heat on this mesh of 729 wavevectors, each with its number of equivalent wavevectors, its frequency, speed and lifetime, and their joint share: branch 3 at q = (1/9, 1/9, 1/9), ×8, 22 cm⁻¹, 3.4 km/s, 17 ps, 8.8%; branch 3 at q = (2/9, 0, 0), ×6, 23 cm⁻¹, 3.0 km/s, 19 ps, 5.8%; branch 3 at q = (1/3, 1/9, 1/9), ×24, 38 cm⁻¹, 2.8 km/s, 6.1 ps, 4.5%; branch 3 at q = (2/9, 2/9, 0), ×12, 34 cm⁻¹, 2.9 km/s, 8.5 ps, 3.8%; branch 1 at q = (1/3, 1/9, 1/9), ×24, 22 cm⁻¹, 1.9 km/s, 11 ps, 3.6%; branch 2 at q = (1/3, 1/9, 1/9), ×24, 23 cm⁻¹, 1.8 km/s, 9.3 ps, 2.9%; branch 1 at q = (2/9, 0, 0), ×6, 15 cm⁻¹, 2.0 km/s, 19 ps, 2.4%; branch 2 at q = (2/9, 0, 0), ×6, 15 cm⁻¹, 2.0 km/s, 19 ps, 2.4%. The modes nearest Γ also stand for the longer waves that the mesh misses, so their shares, and those of the lowest frequencies, depend on the mesh. The four-phonon rates are sampled at random, so the lifetime and share of a mode that is scattered mostly that way can be far off.", "It would be 19% higher without four-phonon scattering, 1% higher with one isotope of each element, and 1% lower by relaxation times, which treat every collision as resisting the flow. Tunnelling between modes gives 20% of it, or 0.16 W/(m K), which is left out of the shares of the heat above. Our own correction for the longest sound waves, which phono3py's mesh samples poorly, gives 10% of the conductivity. In grains of 100 nm, whose walls scatter every phonon, it is 0.73 W/(m K), or 88% as much. That includes 0.16 W/(m K) of tunnelling, which was calculated again with the walls' scattering added to the modes' widths. Of the heat in those grains, tunnelling aside, half is carried below 38 cm⁻¹ and nine tenths below 104, and the lowest three branches carry 70%. Tunnelling isn't calculated again for the mean values without four-phonon scattering and with one isotope of each element, but is held at 0.16 W/(m K).", "By the fitted force constants, the lowest optical mode at Γ is 57 cm⁻¹, with 98% of its kinetic energy on Cs; and the lowest mode of the waves that double the cell, at L, is 38 cm⁻¹, moving the atoms mostly across the wavevector, with 49% of its kinetic energy on Cs, 26% on Lu and 25% on Cl. Under 40 cm⁻¹ the fit can be off by tens of cm⁻¹, and can hide a weak instability. A mode can be low because its atoms are heavy, so these shares needn't show which atom is held most loosely.", "At 300 K its phonons are strongly damped. Heat then also shifts their frequencies, which is left out, and can change the value by a third or more.", "A separate calculation of its harmonic spectrum, by frozen waves, found no imaginary mode at its own wavevectors."]}, "run_times": {"this_property": ["Drawing of randomly displaced supercells: 1 s on 4 vCPUs (Intel Xeon).", "r²SCAN+rVV10 single point, 30 runs: from 14 s (40 atoms, 2 k-points) to 29 s (50 atoms, 2 k-points) on 4 vCPUs (AMD EPYC), summing to 9.1 min.", "r²SCAN+rVV10 single point, 26 runs: from 8 s (30 atoms, 9 k-points) to 18 s (50 atoms, 2×2×2 k-mesh) on 16 vCPUs, summing to 5.2 min.", "r²SCAN DFPT permittivity and Born charges with their ground state (10 atoms, 4×4×4 k-mesh, further k-points of its own for the field's response): 21 s on 4 vCPUs (AMD EPYC).", "phono3py and FourPhonon, phonon Boltzmann transport with three-phonon scattering and randomly sampled four-phonon processes, after a fit of force constants to given forces (10 atoms, 729 three-phonon q-points): 45 s on 16 vCPUs (AMD EPYC).", "Together these used 2.2 vCPU-hours."]}}